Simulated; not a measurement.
{"formula": "MgCr6P4", "space_group": "P-6m2", "property": "band gap", "method": {"name": "HSE06, without phonons or spin–orbit coupling", "program": "dft", "known_error": "In our tests HSE06 closed several narrow gaps, of up to 0.3 eV, and an optical one of 0.75 eV. A zero can also be false where the real crystal has a lower symmetry."}, "notes": ["The run keeps the crystal's symmetry, so it could miss a gap that needs orbitals or charges to order.", "The remaining notes are on the crystal's structure and ground state.", "r²SCAN puts the magnetic metals Cr, Fe and Co too low in energy beside many of their compounds, so one that has been made can seem unstable, most of all where that element is among its competing phases.", "r²SCAN can give a metal moments that are too large, or that the real one lacks, and can choose the wrong order.", "r²SCAN's large moments on Cr made several metals' volumes over 5% too large in our tests."], "caution": "The crystal's structure or ground state is in some doubt; see the notes after the results.", "values": {"band_gap_eV": 0.0}, "structure": {"cell": {"a": 7.097, "c": 3.498}, "sites": [["Mg", "1a", 0, 0, 0], ["Cr", "3j", 0.5397, 0.4603, 0], ["Cr", "3k", 0.2052, 0.7948, 0.5], ["P", "1c", "1/3", "2/3", 0], ["P", "3k", 0.8244, 0.1756, 0.5]], "relaxed_in": "r²SCAN", "starting_structure": "a calculated one from the Open Quantum Materials Database"}, "ground_state": {"method": "r²SCAN", "program": "dft", "energy_above_hull_meV_per_atom": 14, "band_gap_eV": 0.0, "magnetic_order": "antiferromagnetic"}, "notes_on_the_results": {"notes": ["The remaining notes are on the crystal's structure and ground state.", "A non-collinear magnetic order, of which none was calculated, is likely to be lower.", "In its magnetic order, a distortion strains the crystal by up to 0.5% and shifts atoms by up to 0.08 Å, which is averaged out in the structure that is given."]}, "run_times": {"this_property": ["HSE06 single point with band energies (22 atoms, 64 k-points, bands at 4 k-points, spin-polarised): 14 min on 16 vCPUs (AMD EPYC).", "HSE06 single point (22 atoms, 64 k-points, spin-polarised): 11 min on 16 vCPUs (Intel Xeon).", "Together these used 6.7 vCPU-hours."]}}